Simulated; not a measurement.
{"formula": "Ni2CrSe6", "space_group": "C2/m", "property": "relaxed structure and formation energy", "method": {"name": "r²SCAN+rVV10", "program": "dft", "known_error": "On layered crystals in our tests, it missed measured formation enthalpies by 0.08 eV per atom and volumes by 1.9% on average. Its competing phases and elements may have used any of our builds. Put on one zero, their energies agreed within 0.13 meV per atom in nine of ten, but about one magnetic run in fifty ended in another state."}, "notes": ["The hull is built from a list of measured and predicted phases of these elements, in the same method. Most of those were relaxed by a learned potential and then loosely by DFT, which in a few left the potential's cell as it was.", "In our tests the cohesive energies of 22 transition metals missed by 0.4 eV per atom on average, and a compound carries its elements' errors in proportion.", "The states at the Fermi level are averaged over about 0.1 eV.", "A label such as Se1 counts that element's sites, in the structure's order.", "Our list of phases has no other structure of this formula, so none was compared.", "Without a U, r²SCAN+rVV10 can turn an insulating sulfide or selenide with moments into a metal, as r²SCAN did GaV₄S₈ in our tests, though most such metals had no gap in HSE06 either.", "r²SCAN+rVV10 can give a metal moments that are too large, or that the real one lacks, and can choose the wrong order."], "caution": "Some of these results are doubtful; see the notes after them.", "structure": {"cell": {"a": 11.402, "b": 3.51, "c": 11.39, "beta": 128.36}, "sites": [["Ni", "4i", 0.3325, 0, 0.6661], ["Cr", "2a", 0, 0, 0], ["Se", "4i", 0.1014, 0, 0.4212], ["Se", "4i", 0.2464, 0, 0.2555], ["Se", "4i", 0.4233, 0, 0.0955]], "relaxed_in": "r²SCAN+rVV10", "before_relaxation": {"source": "a calculated one from the Alexandria database", "space_group": "C2/m", "cell": {"a": 10.983, "b": 3.692, "c": 10.514, "beta": 118.56}, "sites": [["Ni", "4i", 0.3352, 0, 0.6657], ["Cr", "2a", 0, 0, 0], ["Se", "4i", 0.1167, 0, 0.4497], ["Se", "4i", 0.229, 0, 0.2279], ["Se", "4i", 0.441, 0, 0.1218]]}}, "values": {"formation_energy_eV_per_atom": -0.424, "energy_above_hull_meV_per_atom": 39, "cohesive_energy_eV_per_atom": 3.73, "band_gap_eV": 0.0, "states_at_fermi_level_per_eV_per_atom": 0.31, "unenhanced_sommerfeld_coefficient_mJ_per_K2_per_mol_of_atoms": 0.72, "density_g_per_cm3": 5.98, "volume_Å3_per_atom": 19.86, "magnetic_order": "ferromagnetic", "kind_of_order_is_decided_in_this_method": false, "net_moment_μB_per_formula_unit": 2.62, "dimensions_of_bonding": 2, "is_polar": false, "nearest_neighbours_Å": {"Ni–Se": 2.36, "Cr–Se": 2.49}, "neighbours": {"Ni": "6 Se at 2.36 to 2.40 Å [NiSe₆ octahedron, angles 84 to 96°]", "Cr": "6 Se at 2.49 Å [CrSe₆ octahedron, angles 86 to 94°]", "Se1": "3 Ni (2 at 2.36 and 1 at 2.37 Å)", "Se2": "2 Ni at 2.38 Å and 1 Cr at 2.49 Å", "Se3": "1 Ni at 2.40 Å and 2 Cr at 2.49 Å"}, "shortest_distances_of_other_pairs_Å": {"Ni–Ni": 3.48, "Ni–Cr": 3.49, "Cr–Cr": 3.51}, "lowest_mixture_of_other_formulas": [{"formula": "NiSe2", "space_group": "Pa-3", "share_of_atoms": 0.667, "formation_energy_eV_per_atom": -0.346, "structure_is_from": "the Materials Project"}, {"formula": "Cr2Se3", "space_group": "R-3", "share_of_atoms": 0.278, "formation_energy_eV_per_atom": -0.834, "structure_is_from": "the Materials Project"}, {"formula": "Se", "share_of_atoms": 0.056}], "energy_above_that_mixture_meV_per_atom": 39}, "notes_on_the_results": {"notes": ["DFT reaches this structure both by itself and after a learned potential has taken the relaxation's first steps. No distortion of lower symmetry was looked for, except any that an order of spins or orbitals brings, so the crystal may be unstable against one.", "Through its 6 Se, Ni shares edges with 4 Ni and 2 Cr. Through its 6 Se, Cr shares edges with 4 Ni and 2 Cr.", "The strongest bonds, judged by their lengths, form layers, and the shortest contact between those is Se–Se at 3.46 Å.", "The formation energy is relative to ferromagnetic fcc Ni, antiferromagnetic bcc Cr and trigonal Se.", "The magnetic order is undecided, since the lowest states are too close to rank with confidence."]}, "run_times": {"relaxation_and_ground_state": ["The learned potential PET-OMat, first guess at the structure, which DFT may not use (9 atoms): 8 s on 4 vCPUs (AMD EPYC).", "r²SCAN+rVV10 single point, 2 runs (9 atoms, spin-polarised): 13 s (54 k-points) and 16 s (64 k-points) on 4 vCPUs (AMD EPYC).", "r²SCAN+rVV10 single point, 21 runs (light settings): from 7 s (9 atoms, 288 k-points) to 99 s (36 atoms, 72 k-points, spin-polarised) on 16 vCPUs (AMD EPYC), summing to 7.6 min.", "r²SCAN+rVV10 relaxation, 8 runs (spin-polarised): from 11 s (9 atoms, 120 k-points, 2 steps) to 5.8 min (36 atoms, 240 k-points, 6 steps) on 16 vCPUs (AMD EPYC), summing to 13 min.", "r²SCAN+rVV10 single point with band energies (9 atoms, 960 k-points, bands at 346 k-points, spin-polarised): 59 s on 16 vCPUs (AMD EPYC).", "Together these used 5.9 vCPU-hours."]}}